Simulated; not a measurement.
{"formula": "Y4Rh7Sn6", "space_group": "Im-3m", "property": "relaxed structure and formation energy", "method": {"name": "r²SCAN", "program": "dft", "known_error": "On alloys and other crystals with few anions or none in our tests, it missed measured formation enthalpies by 0.05 eV per atom and volumes by 1.5% on average. Its competing phases and elements may have used any of our builds. Put on one zero, their energies agreed within 0.13 meV per atom in nine of ten, but about one magnetic run in fifty ended in another state."}, "notes": ["A learned potential took the relaxation's first steps, and DFT finished it. No distortion of lower symmetry was looked for, except any that an order of spins or orbitals brings, so the crystal may be unstable against one.", "The values with spin–orbit coupling rest on a further run, with no atom moved. All the others leave it out.", "The hull is built from a list of measured and predicted phases of these elements, in the same method. Most of those were relaxed by a learned potential and then loosely by DFT, which in a few left the potential's cell as it was.", "In our tests the cohesive energies of 22 transition metals missed by 0.4 eV per atom on average, and a compound carries its elements' errors in proportion.", "The states at the Fermi level are averaged over about 0.1 eV.", "A label such as Rh1 counts that element's sites, in the structure's order.", "The formation energy is relative to hcp Y (ferromagnetic in r²SCAN, unlike the real metal; the moments lower that metal by about 40 meV per Y atom), fcc Rh and grey Sn.", "Our list of phases has no other structure of this formula, so none was compared.", "r²SCAN puts grey tin, the reference for Sn, about 0.1 eV per atom too far below white tin, the metal (against the real difference in Mehl et al., arXiv:2010.07168). So a metal's formation energy can be about 0.1 eV too high for each Sn atom, as our fit to measured intermetallics also finds, with a wide scatter. That changes its energy above the hull only where elemental Sn is a competing phase."], "structure": {"cell": {"a": 8.736}, "sites": [["Y", "8c", 0.25, 0.25, 0.25], ["Rh", "2a", 0, 0, 0], ["Rh", "12d", 0.25, 0, 0.5], ["Sn", "12e", 0.3176, 0, 0]], "relaxed_in": "r²SCAN", "before_relaxation": {"source": "a guess, made by putting other elements into another crystal's structure, and relaxing or resizing it with learned potentials", "space_group": "Im-3m", "cell": {"a": 8.729}, "sites": [["Y", "8c", 0.25, 0.25, 0.25], ["Rh", "2a", 0, 0, 0], ["Rh", "12d", 0.25, 0, 0.5], ["Sn", "12e", 0.3177, 0, 0]]}}, "values": {"formation_energy_eV_per_atom": -0.865, "energy_above_hull_meV_per_atom": 0, "cohesive_energy_eV_per_atom": 5.23, "band_gap_eV": 0.0, "states_at_fermi_level_per_eV_per_atom": 0.49, "unenhanced_sommerfeld_coefficient_mJ_per_K2_per_mol_of_atoms": 1.16, "density_g_per_cm3": 8.91, "volume_Å3_per_atom": 19.61, "magnetic_order": "none", "formation_energy_with_spin_orbit_eV_per_atom": -0.863, "band_gap_with_spin_orbit_eV": 0.0, "states_at_fermi_level_with_spin_orbit_per_eV_per_atom": 0.49, "dimensions_of_bonding": 3, "is_polar": false, "nearest_neighbours_Å": {"Rh–Sn": 2.7, "Y–Rh": 3.09}, "neighbours": {"Y": "6 Rh at 3.09 Å and 6 Sn at 3.14 Å [distorted cuboctahedron]", "Rh1": "6 Sn at 2.77 Å [octahedron]", "Rh2": "4 Sn at 2.70 Å, 4 Rh at 3.09 Å and 4 Y at 3.09 Å", "Sn": "5 Rh (4 at 2.70 and 1 at 2.77 Å) and 4 Y at 3.14 Å"}, "shortest_distances_of_other_pairs_Å": {"Sn–Sn": 3.19}, "lowest_mixture_of_other_formulas": [{"formula": "Y2Rh4Sn3", "space_group": "Cmce", "share_of_atoms": 0.529, "formation_energy_eV_per_atom": -0.788, "structure_is_from": "Alexandria"}, {"formula": "YRhSn", "space_group": "P-62m", "share_of_atoms": 0.353, "formation_energy_eV_per_atom": -0.951, "structure_is_from": "the Materials Project"}, {"formula": "RhSn", "space_group": "Pnma", "share_of_atoms": 0.118, "formation_energy_eV_per_atom": -0.488, "structure_is_by_analogy": true}], "energy_above_that_mixture_meV_per_atom": -55}, "notes_on_the_results": {"notes": ["The RhSn in the mixture lies 27 meV per atom below a measured form, which is in space group P2_13 (COD 1538742).", "The relaxed crystal is itself among the listed phases, one built by analogy with a form of Lu₄Rh₇Ge₆.", "No lower state came from starting with parallel spins."]}, "run_times": {"relaxation_and_ground_state": ["The learned potential PET-MAD, first guess at the structure, which DFT may not use (17 atoms): 9 s on 4 vCPUs (AMD EPYC).", "r²SCAN single point, 5 runs (17 atoms): from 9 s (5×5×5 k-mesh, light settings) to 20 s (5×5×5 k-mesh, spin-polarised, light settings) on 4 vCPUs (AMD EPYC), summing to 78 s.", "r²SCAN relaxation (17 atoms, 5×5×5 k-mesh, 4 steps): 7 s on 16 vCPUs (AMD EPYC).", "r²SCAN single point with band energies (17 atoms, 6×6×6 k-mesh, bands at 47 k-points): 11 s on 16 vCPUs (AMD EPYC).", "r²SCAN single point with density of states (17 atoms, 4×4×4 k-mesh, 8×8×8 k-mesh for the density of states): 22 s on 4 vCPUs (AMD EPYC).", "r²SCAN+SOC single point with density of states (17 atoms, 4×4×4 k-mesh, 8×8×8 k-mesh for the density of states): 21 s on 16 vCPUs (AMD EPYC).", "Together these used 18 vCPU-minutes."]}}